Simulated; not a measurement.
{"formula": "Hf6FeSe2", "space_group": "P-62m", "property": "magnetic ground state among collinear orders", "method": {"name": "r²SCAN", "program": "dft", "known_error": "On metals of V to Ni other than oxides and halides in our tests, it told rightly whether a magnet has a net moment or is an antiferromagnet in 82 of 96, made strong magnets' net moments 14% too large on average, and gave moments to 13 of 22 that have no magnetic order. Its competing phases and elements may have used any of our builds. Put on one zero, their energies agreed within 0.13 meV per atom in nine of ten, but about one magnetic run in fifty ended in another state."}, "notes": ["The moments are spins alone, and a site's is that within a sphere whose radius is about 0.4 of its atom's shortest bond.", "A label such as Hf2 counts that element's sites, in the structure's order.", "The values with spin–orbit coupling rest on a further run, with no atom moved and the spins started along c. All the others leave it out.", "Plain r²SCAN's moments in the antiferromagnetic metals that we tested were about right where the measured ones are large, but 1 to 2 μB too high where those are about 2 μB or less. Plain r²SCAN also gives moments, small or large, to many metals that have no magnetic order."], "caution": "Some of these results are doubtful; see the notes after them.", "values": {"magnetic_order": "antiferromagnetic", "kind_of_order_is_decided_in_this_method": false, "net_moment_μB_per_formula_unit": 0.0, "site_moments_μB": {"Hf2": [0.05, -0.05], "Fe": [0.9, -0.9]}, "with_spin_orbit": {"sizes_of_spin_moments_μB": {"Fe": 0.86}}, "without_it_on_the_same_k_points": {"sizes_of_spin_moments_μB": {"Fe": 0.86}}, "list_of_orders": [{"order": "parallel spins", "energy_meV_per_magnetic_atom": 0}, {"order": "the ground state's order (spins opposed in none of the Fe–Fe pairs at 3.46 Å and 2/3 at 7.49 Å)", "energy_meV_per_magnetic_atom": 3.1}, {"order": "spins opposed in half of the Fe–Fe pairs at 3.46 Å and none at 7.49 Å", "energy_meV_per_magnetic_atom": 17.9}, {"order": "spins opposed in half of the Fe–Fe pairs at 3.46 Å and 2/3 at 7.49 Å", "energy_meV_per_magnetic_atom": 20}]}, "structure": {"cell": {"a": 7.493, "c": 3.453}, "sites": [["Hf", "3f", 0.4097, 0, 0], ["Hf", "3g", 0.7528, 0, 0.5], ["Fe", "1a", 0, 0, 0], ["Se", "2d", "1/3", "2/3", 0.5]], "relaxed_in": "r²SCAN", "starting_structure": "a calculated one from the Open Quantum Materials Database"}, "ground_state": {"method": "r²SCAN", "program": "dft", "energy_above_hull_meV_per_atom": 96}, "notes_on_the_results": {"notes": ["By their coarse meshes of k-points, the list's energies can be several meV off.", "The magnetic order is undecided, since the lowest states are too close to rank with confidence. One of them has a net moment of 0.7 μB per formula unit, and the values are for another. Spins are parallel out to 6.91 Å, and opposed in 2/3 of the Fe–Fe pairs at 7.49 Å and in 2/3 at 8.25 Å. The spins form alternating (100) layers, 6.5 Å apart.", "This is the lowest state found from 11 collinear starts. The list's distances and energies, per Fe, are from rougher runs with fewer k-points, on the structure relaxed from parallel spins. With the two compared states relaxed and with the full k-points, this state lies 1.0 meV per Fe below parallel spins. The list leaves out the state without moments, which lies at +33."]}}